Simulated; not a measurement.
{"formula": "Mg2ZnO3", "space_group": "P-3m1", "property": "elastic stiffness", "method": {"name": "r²SCAN, from the stresses under strains of about 1% with the atoms relaxed, at 0 K", "program": "dft", "known_error": "In our tests of r²SCAN on semiconductors and insulators without moments, the bulk modulus was typically 6% from the measured one (167 crystals), and the shear modulus 4%, mostly too high (57)."}, "notes": ["The constants are the independent ones, in Voigt's notation, with x along a and y in the plane of a and b.", "The first three moduli are a polycrystal's, as Hill's means of Reuss's and Voigt's bounds, and they give the sound speeds and the Debye temperature. The hydrostatic bulk modulus is a single crystal's, in the limit of zero pressure. The minimum conductivity is Cahill's estimate of what vibrations alone would carry in the same solid fully disordered, at high temperature, and isn't the crystal's.", "An elastically stable crystal can still have unstable vibrations.", "The remaining notes are on the crystal's structure and ground state.", "The gap in r²SCAN is typically 20 to 30% too narrow, by our tests."], "caution": "The crystal's structure or ground state is in some doubt; see the notes after the results.", "values": {"bulk_modulus_GPa": 175, "shear_modulus_GPa": 104, "young_modulus_GPa": 261, "poisson_ratio": 0.25, "elastically_stable": true, "elastic_constants_GPa": {"C11": 337, "C12": 100, "C13": 86.7, "C33": 352, "C44": 87.4, "C14": -26.2}, "density_g_per_cm3": 4.75, "hydrostatic_bulk_modulus_GPa": 175, "bulk_modulus_bounds_GPa": [175, 175], "shear_modulus_bounds_GPa": [99.7, 109], "universal_anisotropy_index": 0.46, "bulk_over_shear_modulus": 1.68, "young_moduli_along_x_y_z_GPa": [284, 284, 318], "linear_compressibilities_along_x_y_z_per_TPa": [1.91, 1.91, 1.9], "longitudinal_sound_speed_km_per_s": 8.13, "transverse_sound_speed_km_per_s": 4.69, "mean_sound_speed_km_per_s": 5.2, "debye_temperature_K": 733, "minimum_lattice_thermal_conductivity_W_per_m_K": 2.2}, "structure": {"cell": {"a": 2.991, "c": 7.307}, "sites": [["Mg", "2d", "1/3", "2/3", 0.3341], ["Zn", "1a", 0, 0, 0], ["O", "1b", 0, 0, 0.5], ["O", "2d", "1/3", "2/3", 0.8283]], "relaxed_in": "r²SCAN", "starting_structure": "a calculated one from the Materials Project"}, "ground_state": {"method": "r²SCAN", "program": "dft", "energy_above_hull_meV_per_atom": 34, "magnetic_order": "none"}, "notes_on_the_results": {"notes": ["The remaining notes are on the crystal's structure and ground state.", "Learned potentials relaxed some other structures of this formula and put them higher, and DFT didn't calculate them, so one may still be lower."]}, "run_times": {"this_property": ["r²SCAN relaxation in a fixed cell for the elastic constants, 4 runs (6 atoms, 400 k-points): from 7 s (3 steps) to 14 s (4 steps) on 4 vCPUs, summing to 42 s."]}}